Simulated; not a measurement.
{"formula": "Sb4(P2Se6)3", "space_group": "P2_1/c", "property": "point defect", "of": {"defect": "Br on Se's site", "site": ["Se", "4e", 0.4327, 0.1423, 0.3829]}, "method": {"name": "r²SCAN+rVV10 supercell at one k-point, searched from several starting structures in PBEsol, corrected for its size, and set against HSE06's band edges", "program": "VASP 6.6.1, with our DFT code for the band edges and the permittivity, and pydefect 0.10.1 for the correction", "known_error": "Twenty donors' levels were 0.15 eV from measured ones on average, but the seven deeper than 0.1 eV were 0.4 off and the worst 1.4; formation energies were 0.5 eV off for Schottky and Frenkel pairs, nearly all in halides, and a like calculation of neutral oxygen vacancies was 0.8 eV off."}, "notes": ["Only the nearest neighbours are listed, so longer bonds may be left out.", "The remaining notes are on the crystal's structure and ground state.", "The gap in r²SCAN+rVV10 is typically 20 to 30% too narrow, by our tests."], "structure": {"cell": {"a": 9.553, "b": 7.49, "c": 22.884, "beta": 113.64}, "sites": [["Sb", "4e", 0.0531, 0.0906, 0.343], ["Sb", "4e", 0.3896, 0.2129, 0.6422], ["P", "4e", 0.0752, 0.0704, 0.1439], ["P", "4e", 0.2472, 0.6491, 0.6856], ["P", "4e", 0.4229, 0.5477, 0.9513], ["Se", "4e", 0.1255, 0.1526, 0.0608], ["Se", "4e", 0.1483, 0.0537, 0.8811], ["Se", "4e", 0.1491, 0.2258, 0.7176], ["Se", "4e", 0.1578, 0.6498, 0.1077], ["Se", "4e", 0.1985, 0.5766, 0.9575], ["Se", "4e", 0.2242, 0.7487, 0.2698], ["Se", "4e", 0.4327, 0.1423, 0.3829], ["Se", "4e", 0.4739, 0.5356, 0.7025], ["Se", "4e", 0.4823, 0.1834, 0.053]], "relaxed_in": "r²SCAN+rVV10", "starting_structure": "a calculated one from the Materials Project"}, "values": {"host_band_gap_eV": 2.07, "stable_charges": [1, -1], "transition_levels": [{"charges": "+1/-1", "above_valence_band_eV": 1.29, "below_conduction_band_eV": 0.78}], "formation_energy_with_fermi_level_at_valence_band_top_eV": {"+1": -0.14, "-1": 2.44}, "formation_energy_with_fermi_level_in_mid_gap_eV": 0.89, "growth_for_these_energies": {"favours_the_defect": "most", "chemical_potentials_from_elements_at_0_K_eV": {"Br": -1.08, "Se": -0.18}, "in_equilibrium_with": ["Br₂ gas at 1000 K and 1 bar", "elemental P", "solid Sb₂Se₃ from the Materials Project"]}}, "ground_state": {"method": "r²SCAN+rVV10", "program": "our DFT code", "energy_above_hull_meV_per_atom": 0, "magnetic_order": "none"}, "notes_on_the_results": {"notes": ["Charges from +1 to −1 were calculated, in a supercell of 112 atoms whose images lie 12.1 Å apart. There, at one mean-value k-point, away from Γ, VASP relaxed twelve defect structures with PBEsol, and then, with r²SCAN+rVV10, the best at each charge that the defect held. A relaxation stops, often at its first step in the second functional, once it is predicted to gain under 4 meV more in the first or 8 meV in the second, and that gain is counted. One that runs out of steps may have up to 50 meV left. The size correction (after Kumagai and Oba) uses a static permittivity of 13 to 50 by axis. Of three sites it is on the one that is lowest at a charge of +1, by 0.04 and 0.08 eV in PBEsol. Its other charges were started only there, and on another site its levels may differ. Of the nine sites that Se has, only three were calculated.", "Aligned by the mean electrostatic potential, HSE06's valence-band top lies 0.24 eV below r²SCAN+rVV10's, and its conduction-band bottom 0.18 eV above r²SCAN+rVV10's, whose gap is 1.65 eV with the supercell's settings. These values leave out spin–orbit coupling, which narrows the ground state's gap by 0.04 eV. Unless it is said below, a deep level stays put while those edges move, so its depth changes by that edge's shift.", "The level (+1/−1) takes more than one electron at once (negative U), and there the charge 0 lies 0.20 eV higher with its electron self-trapped (and its self-interaction taken out).", "At a charge of +1, it has 1 P at 2.26 Å, where Se had 1 P at 2.15 Å. At a charge of −1, it has 1 Sb at 2.84 Å, 1 P at 2.99 Å and 2 Se at 3.01 to 3.35 Å, where Se had 1 P at 2.15 Å and 1 Se at 3.44 Å, and lies 0.9 Å off the site.", "The following capture's numbers are only for information, and aren't settled, since one of its two states is never stable. At a charge of 0 the defect can capture a hole from the valence-band top, which frees 1.50 eV. The atoms then move, by 7.6 amu^½ Å in mass-weighted distance, and give 0.70 eV to phonons, so the emission peaks at 0.80 eV. Of that relaxation, 0.08 eV is the correction for the cell's size, mostly for the ions' polarisation beyond it. The motion and its forces are only those within the cell. By the forces that set off that motion, the phonons' mean energy is 14 meV, and so the Huang–Rhys factor is 49. That makes the band 0.24 eV wide at half its height in the cold, and 0.45 eV at 300 K. The two states' parabolas cross 0.23 eV up, which is the classical barrier to capture without light. Any error in HSE06's gap passes into these energies. This capture is at the level (+1/0), 1.50 eV above the valence-band top and 0.57 eV below the conduction-band bottom. That isn't among the levels above, since the state at a charge of 0 misses being stable by 0.20 eV where it comes nearest. In that state the electron traps itself. 30% of its orbital is on one Br, with 24% on one P and 18% in all on two Se nearby. The Br's bond to P, of 2.26 Å, lengthens by 0.32 Å. Another bond of 2.89 Å, between one Sb and one Se, lengthens by 0.16 Å.", "With the Fermi level at the valence-band top, the formation energy is 1.35 eV at a charge of 0. By these runs that charge is never stable.", "Br₂ is taken as no richer than at 1000 K and 1 bar, and all else is at 0 K. With the Fermi level less than 0.14 eV above the valence-band top its energy is below zero, so it would form until it had pushed the Fermi level back."]}, "run_times": {"this_property": ["Our DFT code, r²SCAN single point, 2 runs (56 atoms): 18 s (9 k-points) and 47 s (32 k-points) on 16 vCPUs (AMD EPYC).", "Our DFT code, r²SCAN single point with band energies, 4 runs (56 atoms): from 33 s (18 k-points, bands at 4 k-points) to 1.9 min (9 k-points, bands at 32 k-points) on 16 vCPUs, summing to 4.7 min.", "Our DFT code, HSE06 single point with band energies (56 atoms, 4 k-points, bands at 3 k-points): 2.7 h on 32 vCPUs (AMD EPYC).", "Our DFT code, r²SCAN DFPT Γ-point phonons, permittivity and Born charges with their ground state (56 atoms, 12 k-points, 24-point k-mesh for the density and further k-points of its own for the field's response): 22 min on 16 vCPUs (AMD EPYC).", "Our DFT code, r²SCAN DFPT Γ-point phonons with their ground state (56 atoms, 40 k-points): 34 min on 16 vCPUs (AMD EPYC).", "pydefect, finite-size charge corrections, 28 runs: 2 to 10 s each on 4 vCPUs, summing to 1.9 min.", "Its runs, timed or not, include those on the perfect crystal, and any on an element, but not those behind its hull of competing phases."]}}